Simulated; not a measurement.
{"property": "core-level binding energies and their shifts (XPS)", "surface": "amorphous Al₂O₃ with 7.2 OH per nm²", "species": "triazole (1,2,4-triazole), adsorbed whole. 1 of its N is bonded to 1 Al of the surface. It donates 1 hydrogen bond.", "structure_from": "r²SCAN+rVV10 in our DFT code relaxed it, after a search with a learned potential. It's the lowest structure found in which the adsorbate stays whole, and its reactions, which may lead lower, weren't searched for. In that functional it lies at -1.55 eV from the clean slab and the free adsorbate.", "series": ["Core levels after adsorption of aromatic rings on amorphous Al₂O₃ with 7.2 OH per nm², changing the ring", "Core levels after adsorption of triazole on hydroxylated amorphous oxides, changing the oxide"], "slab": "The slab was cut from a glass that the learned potential PET-MAD-S 1.6 quenched from the melt, and that r²SCAN+rVV10 relaxed to zero stress. Its lower part is held, and carries three split water molecules. That potential placed the water, and annealed the slab, and r²SCAN+rVV10 then chose among several forms. Here its cell has 36 Al, 61 O, 17 H, 2 C and 3 N in all, on 1.11 nm², which makes 0.90 of the added species per nm². This is one patch of 1.1 nm² of one glass, whose sites differ from each other and from other patches'. The clean face is metastable, as a rearranged form of a slab of 111 atoms lies about 1.0 eV lower in r²SCAN+rVV10.", "definition": "A binding energy is the energy that takes one electron out of that atom's core shell, with the other electrons relaxed and the nuclei held, as in the main line of an X-ray photoelectron spectrum (XPS). It counts from the clean face's vacuum level, with the substrate's own lines held where they are on the clean face, as spectra are aligned in practice. A measured spectrum counts from the sample's Fermi level, and so lies several eV lower, so it's the distances between the lines here, the substrate's included, that compare with one. A shift is this line less the other, so that a positive one is a higher binding energy. Its initial-state part is the change in the depth of the shell's Kohn–Sham level without a hole, and its final-state part is the rest, which is negative where the hole is better screened. Satellites, multiplets and vibrations are left out.", "method": "Plane-wave PAW DFT in VASP 6.6.1, in r²SCAN, HSE06 and PBEsol, all on that one structure, with a cutoff of 450 eV, real-space projectors, Gaussian smearing of 0.05 eV, the Γ point, and the Coulomb kernel cut off across the vacuum. The PAW files are Al_GW, O, H, C and N_GW. Each energy is the difference of two self-consistent total energies, with and without the hole (ΔSCF). The hole is spherical and has no spin, and the rest of the core is frozen. The runs have no spin. The electron leaves the slab. Our own classical correction turns the thin slab, with a hole in every cell, into a thick solid with one hole. It treats the hole as a charge in a layered dielectric (after Komsa and Pasquarello, Phys. Rev. Lett. 110, 095505, 2013), whose permittivity is the slab's own answer to a field in r²SCAN. With a hole the bands' fillings are held, with few or no empty bands, so VASP's warnings of too few bands and of their order are expected. The energy is minimised until a step gains under 3 meV, or for at most 16 steps (twice, if those still gain over 30), in PBEsol from the ground state's orbitals, and then in each other functional from the last one's. That aims at the state which grows out of the ground state, though where the hole pulls an empty level down, electrons can drift into it. Charges are Bader's, from critic2, and count the hole's own. They're only a rough guide to a shift, since a hole makes its atom's basin swell, and the border between two atoms of one element moves easily. So a species' gain of Bader electrons overstates what the hole draws from the slab, most of all where its atom is bonded to the surface. A bond here is a distance within about 0.4 Å of the sum of two covalent radii.", "scale": "The calculation gives only differences, so each functional is made to match one measured line of each element, which no shift depends on: N 1s at 405.52 eV in NH3 gas (as given by Jana and Herbert, 2023); C 1s at 290.84 eV in CH4 gas (as given by Wang and Chong, 2025); Al 2p3/2 at 72.7 eV from the Fermi level in aluminium (as given by Preobrajenski et al., 2021), with HSE06 made to match r²SCAN on AlCl3 gas instead; O 1s at 539.9 eV in H2O gas (as given by Ozaki et al., 2016). ", "known_errors": "Our lab check was on OH, water and small molecules on oxides, half of them on TiO₂. r²SCAN missed 14 measured shifts between two lines of one element in one sample by 0.30 eV on average, or 11% of their mean size (HSE06 by 0.31 eV and PBEsol by 0.29 eV), and by 1.1 at most, and had the right sign in 14 of the 14 of 0.2 eV or more. It missed 4 distances between lines of unlike elements by 0.34 eV on average, or 0.16% (HSE06 by 0.26 eV and PBEsol by 0.53 eV), and by 0.5 at most. That met our own marks. The scale of Al is set in a metallic crystal, and carries over to other materials less well. On such scales r²SCAN's binding energies of gases were off from measurements by -0.1 to +0.1 eV for Sn, -1.2 to -0.3 eV for Ti, -1.1 to -0.3 eV for Cr, +0.3 to +0.4 eV for Fe and +0.2 to +0.9 eV for Co (at most 0.3%), and no other element was tested. A distance between such a line and another element's has that error too, and shifts between like compounds should be surer. On the molecules by which we chose the PAW files, r²SCAN's shifts differed on average from those of all-electron PySCF, whose whole core relaxes, by 0.04 eV for N (1%; 8 molecules; 0.02 eV in the final-state part alone), 0.05 eV for C (1%; 10 molecules; 0.03 eV in the final-state part alone), 0.15 eV for Al (6%; 6 molecules; 0.09 eV in the final-state part alone) and 0.03 eV for O (2%; 8 molecules; 0.05 eV in the final-state part alone). In tests on a few insulators and semiconductors, a line moved by 0.03 eV on average and 0.16 at most with the holes twice as far apart, at the same coverage (21 holes, in PBEsol); by 0.03 eV on average and 0.10 at most with a thicker slab (9 holes, in PBEsol); by 0.01 eV on average and 0.08 at most with a finer k-mesh (15 holes, in PBEsol); by 0.03 eV on average and 0.13 at most with a cutoff of 600 eV and exact projectors (9 holes, in r²SCAN). Between our thin slabs of one compound, the distance of the substrate's own lines from each other varies by up to about 0.4 eV (0.7 in SrTiO₃). No shift of a surface species from a free molecule was checked against measurements, and such a one also has the error of the face's vacuum level. The lines are for this coverage, and include the field of the species in the other cells. In three PBEsol tests outside metals, a quarter of the coverage moved a line by 0.14 to 0.37 eV, or 14 to 27% of the species' change to the vacuum level. A line also depends on its structure: bonds 0.02 Å shorter moved one molecule's Hf 4f by 0.22 eV.", "substrate": {"about": "Its own lines are of a hole on one atom near the clean slab's middle, which is only 5 Å under its outermost atoms, moved by their initial-state shifts to the mean of that element's atoms there.", "binding_energy_eV": {"Al 2p3/2": {"r²SCAN": 79.2, "HSE06": 79.16, "PBEsol": 78.93}, "O 1s": {"r²SCAN": 536.03, "HSE06": 535.99, "PBEsol": 536.04}}, "standard_deviation_of_those_atoms'_levels_in_r²SCAN_eV": {"Al": 0.38, "O": 0.44}, "electronic_permittivity_in_the_slab's_middle_in_r²SCAN": 2.8, "change_of_the_vacuum_level_from_the_clean_face's_in_r²SCAN_eV": -0.28}, "lines": [{"line": "N 1s", "atom": "N1", "which_is": "N in triazole, bonded to C and N, and to Al of the surface", "atoms_like_it_with_itself": 1, "bond_lengths_ang": {"C": [1.33], "N": [1.35], "surface Al": [2.02]}, "height_over_the_clean_face's_outermost_heavy_atom_ang": 0.0, "binding_energy_eV": {"r²SCAN": 406.07, "HSE06": 406.14, "PBEsol": 406.11}, "shifts": [{"from": "free triazole's N bonded to C and N", "eV": {"r²SCAN": 0.27, "HSE06": 0.27, "PBEsol": 0.2}, "initial-state_part_in_r²SCAN_eV": 1.36, "final-state_part_in_r²SCAN_eV": -1.09}], "in_r²SCAN": {"bader_charge_without_and_with_the_hole_e": [-0.91, -0.87], "species'_gain_of_bader_electrons_with_the_hole": 0.11, "correction_for_the_hole's_images_already_included_eV": 3.13}}, {"line": "C 1s", "atom": "C2", "which_is": "C in triazole, bonded to H and 2 N", "atoms_like_it_with_itself": 2, "bond_lengths_ang": {"H": [1.08], "N": [1.33, 1.35]}, "height_over_the_clean_face's_outermost_heavy_atom_ang": 0.8, "doubt": "Its energy was slow to settle, probably as electrons drifted into a level that the hole pulls down. So every functional's value may include some or all of that transfer, and a measured line may be split, or lie higher. ", "binding_energy_eV": {"r²SCAN": 292.1, "HSE06": 292.26, "PBEsol": 292.01}, "shifts": [{"from": "free triazole's C bonded to H and 2 N (the one at 292.12 eV in r²SCAN, 1.32 and 1.36 Å from its heavy neighbours)", "eV": {"r²SCAN": -0.02, "HSE06": 0.05, "PBEsol": -0.14}, "initial-state_part_in_r²SCAN_eV": 1.04, "final-state_part_in_r²SCAN_eV": -1.06}], "in_r²SCAN": {"bader_charge_without_and_with_the_hole_e": [1.1, -0.2], "species'_gain_of_bader_electrons_with_the_hole": 0.14, "range_of_the_like_atoms'_initial-state_shifts_from_this_one_eV": [0.0, 0.32], "correction_for_the_hole's_images_already_included_eV": 3.13}}, {"line": "N 1s", "atom": "N3", "which_is": "N in triazole, bonded to H, C and N", "atoms_like_it_with_itself": 1, "bond_lengths_ang": {"H": [1.04], "C": [1.34], "N": [1.35]}, "hydrogen_bonds": ["donated to O, 1.83 Å from the H"], "height_over_the_clean_face's_outermost_heavy_atom_ang": 0.9, "binding_energy_eV": {"r²SCAN": 407.0, "HSE06": 407.09, "PBEsol": 406.96}, "shifts": [{"from": "free triazole's N bonded to H, C and N", "eV": {"r²SCAN": -0.64, "HSE06": -0.59, "PBEsol": -0.75}, "initial-state_part_in_r²SCAN_eV": 0.47, "final-state_part_in_r²SCAN_eV": -1.11}], "in_r²SCAN": {"bader_charge_without_and_with_the_hole_e": [-0.9, -0.95], "species'_gain_of_bader_electrons_with_the_hole": 0.13, "correction_for_the_hole's_images_already_included_eV": 3.15}}, {"line": "N 1s", "atom": "N4", "which_is": "N in triazole, bonded to 2 C", "atoms_like_it_with_itself": 1, "bond_lengths_ang": {"C": [1.33, 1.35]}, "height_over_the_clean_face's_outermost_heavy_atom_ang": 2.1, "binding_energy_eV": {"r²SCAN": 404.86, "HSE06": 404.94, "PBEsol": 404.87}, "shifts": [{"from": "free triazole's N bonded to 2 C", "eV": {"r²SCAN": -0.15, "HSE06": -0.11, "PBEsol": -0.24}, "initial-state_part_in_r²SCAN_eV": 0.73, "final-state_part_in_r²SCAN_eV": -0.88}], "in_r²SCAN": {"bader_charge_without_and_with_the_hole_e": [-1.26, -1.1], "species'_gain_of_bader_electrons_with_the_hole": 0.1, "correction_for_the_hole's_images_already_included_eV": 3.22}}, {"line": "Al 2p3/2", "atom": "Al5", "which_is": "surface Al bonded to 5 O, and to N of the species", "atoms_like_it_with_itself": 1, "bond_lengths_ang": {"O": [1.82, 1.88, 1.89, 1.95, 2.14], "species N": [2.02]}, "height_over_the_clean_face's_outermost_heavy_atom_ang": -1.9, "binding_energy_eV": {"r²SCAN": 79.7, "HSE06": 79.67, "PBEsol": 79.41}, "shifts": [{"from": "the substrate's own line", "eV": {"r²SCAN": 0.5, "HSE06": 0.51, "PBEsol": 0.48}, "initial-state_part_in_r²SCAN_eV": 0.42, "final-state_part_in_r²SCAN_eV": 0.08}], "in_r²SCAN": {"bader_charge_without_and_with_the_hole_e": [2.52, 2.96], "correction_for_the_hole's_images_already_included_eV": 2.79}}], "agreement_of_the_functionals": {"shifts_whose_sign_they_agree_on": 4, "shifts_whose_sign_they_disagree_on": 0, "other_shifts_within_0.1_eV_of_zero_in_one_or_more": 1, "their_mean_span": "0.12 eV, or 38% of the shifts' mean size"}, "clean_face's_top_atoms'_binding_energies_in_r²SCAN_eV": ["Al bonded to 5 O, 1.4 Å deep: 79.40", "Al bonded to 5 O, 3.2 Å deep: 79.84", "Al bonded to 6 O, 2.8 Å deep: 79.67", "Al bonded to 4 O, 3.0 Å deep: 79.31"], "structure": {"about": "In Å, with z along the outward normal. The atoms with lines are numbered, and the rest of the species and the slab's nearest atoms follow.", "cell_ang": [[10.363, 0.0, 0.0], [-0.074, 10.699, 0.0], [0.0, 0.0, 25.0]], "atoms": ["N1 0.00 0.00 0.00", "C2 -0.89 0.56 0.80", "N3 0.72 -0.79 0.82", "N4 -0.79 0.17 2.09", "Al5 0.46 0.20 -1.96", "C 0.23 -0.68 2.06", "H -1.61 1.28 0.43", "H 0.63 -1.22 2.89", "H 1.51 -1.39 0.48", "O 1.51 -1.29 -1.98", "O 2.71 -2.70 0.07", "O 1.82 1.38 -1.40", "O -1.11 -0.74 -2.44", "O -0.66 1.72 -2.45", "O 1.48 0.53 -3.81", "H 3.60 -2.36 0.14", "H 1.56 2.21 -0.97", "Al 2.02 -2.92 -1.53", "Al -1.98 0.70 -3.01", "Al 2.48 -1.04 -3.53", "Al 2.83 1.60 -2.90", "H -4.25 2.45 -0.04", "O 0.46 -3.88 -1.04", "H -0.41 -3.56 -0.82", "Al -1.10 -2.08 -3.58", "Al -0.06 3.04 -3.44", "O -4.07 3.17 -0.65", "O 0.54 -2.31 -4.14", "O 3.78 0.07 -2.81", "O -3.63 1.12 -2.46", "O 1.68 3.24 -3.36"]}, "run_times": ["the ground state of a slab in VASP, in PBEsol and then r²SCAN and then HSE06, with its answer to a field (119 atoms): 815 s on 16 vCPUs (AMD EPYC).", "a core hole of a slab in VASP, in PBEsol and then r²SCAN and then HSE06, 5 runs (119 atoms): 465 to 645 s each on 16 vCPUs (AMD EPYC, Intel Xeon)."]}